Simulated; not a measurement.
{"formula": "YMg14Nb", "space_group": "Amm2", "property": "relaxed structure and formation energy", "method": {"name": "r²SCAN", "program": "dft", "known_error": "On alloys and other crystals with few anions or none in our tests, it missed measured formation enthalpies by 0.05 eV per atom and volumes by 1.5% on average. Its competing phases and elements may have used any of our builds. Put on one zero, their energies agreed within 0.13 meV per atom in nine of ten, but about one magnetic run in fifty ended in another state."}, "notes": ["A learned potential took the relaxation's first steps, and DFT finished it. No distortion of lower symmetry was looked for, except any that an order of spins or orbitals brings, so the crystal may be unstable against one.", "The hull is built from a list of measured and predicted phases of these elements, in the same method. Most of those were relaxed by a learned potential and then loosely by DFT, which in a few left the potential's cell as it was.", "In our tests the cohesive energies of 22 transition metals missed by 0.4 eV per atom on average, and a compound carries its elements' errors in proportion.", "The states at the Fermi level are averaged over about 0.1 eV.", "A label such as Mg1 counts that element's sites, in the structure's order.", "The relaxed crystal is itself among the listed phases, one from the Materials Project.", "A non-collinear magnetic order, of which none was calculated, may be lower.", "r²SCAN can give a metal moments that are too large, or that the real one lacks, and can choose the wrong order."], "caution": "Some of these results are doubtful; see the notes after them.", "values": {"formation_energy_eV_per_atom": 0.072, "energy_above_hull_meV_per_atom": 98, "cohesive_energy_eV_per_atom": 2.08, "band_gap_eV": 0.0, "states_at_fermi_level_per_eV_per_atom": 0.45, "unenhanced_sommerfeld_coefficient_mJ_per_K2_per_mol_of_atoms": 1.06, "density_g_per_cm3": 2.36, "volume_Å3_per_atom": 22.96, "magnetic_order": "antiferromagnetic", "kind_of_order_is_decided_in_this_method": true, "net_moment_μB_per_formula_unit": 0.0, "dimensions_of_bonding": 3, "is_polar": true, "nearest_neighbours_Å": {"Mg–Nb": 3.05, "Mg–Mg": 3.08, "Y–Nb": 3.15}, "neighbours": {"Y": "2 Nb at 3.15 Å and 10 Mg (6 at 3.22, 2 at 3.23 and 2 at 3.24 Å) [anticuboctahedron]", "Mg1, Mg2 and Mg6": "12 Mg at 3.12 to 3.28 Å [anticuboctahedron]", "Mg3": "1 Nb at 3.05 Å and 11 Mg at 3.14 to 3.30 Å [anticuboctahedron]", "Mg4": "11 Mg at 3.12 to 3.25 Å and 1 Y at 3.22 Å [anticuboctahedron]", "Mg5": "8 Mg at 3.09 to 3.24 Å, 2 Nb at 3.17 and 3.30 Å and 2 Y at 3.23 and 3.24 Å [anticuboctahedron]", "Mg7": "10 Mg at 3.08 to 3.30 Å, 1 Nb at 3.17 Å and 1 Y at 3.22 Å [anticuboctahedron]", "Nb": "10 Mg (2 at 3.05, 6 at 3.17 and 2 at 3.30 Å) and 2 Y at 3.15 Å [anticuboctahedron]"}, "lowest_mixture_of_other_formulas": [{"formula": "Mg", "share_of_atoms": 0.656}, {"formula": "Y2Mg7", "space_group": "Cmcm", "share_of_atoms": 0.281, "formation_energy_eV_per_atom": -0.092, "structure_is_by_analogy": true}, {"formula": "Nb", "share_of_atoms": 0.062}], "energy_above_that_mixture_meV_per_atom": 98}, "structure": {"cell": {"a": 10.314, "b": 6.307, "c": 11.295}, "sites": [["Y", "2a", 0, 0, 0], ["Mg", "2b", 0.5, 0, 0.0045], ["Mg", "2b", 0.5, 0, 0.5019], ["Mg", "4c", 0.2389, 0, 0.3444], ["Mg", "4c", 0.2577, 0, 0.8394], ["Mg", "4d", 0, 0.2449, 0.7482], ["Mg", "4e", 0.5, 0.2473, 0.2535], ["Mg", "8f", 0.2513, 0.2442, 0.5895], ["Nb", "2a", 0, 0, 0.5035]], "relaxed_in": "r²SCAN", "before_relaxation": {"source": "a calculated one from the Alexandria database", "space_group": "Amm2", "cell": {"a": 10.364, "b": 6.273, "c": 11.342}, "sites": [["Y", "2a", 0, 0, 0], ["Mg", "2b", 0.5, 0, 0.0059], ["Mg", "2b", 0.5, 0, 0.503], ["Mg", "4c", 0.2365, 0, 0.3492], ["Mg", "4c", 0.2573, 0, 0.8411], ["Mg", "4d", 0, 0.2476, 0.7508], ["Mg", "4e", 0.5, 0.2472, 0.2539], ["Mg", "8f", 0.2482, 0.2437, 0.5923], ["Nb", "2a", 0, 0, 0.5083]]}}, "notes_on_the_results": {"notes": ["The formation energy is relative to hcp Y (ferromagnetic in r²SCAN, unlike the real metal; the moments lower that metal by about 40 meV per Y atom), hcp Mg and bcc Nb.", "Learned potentials relaxed some other structures of this formula and put them higher, and DFT didn't calculate them, so one may still be lower. The nearest is in space group P-6m2, and is estimated to lie about 15 meV per atom higher."]}, "run_times": {"relaxation_and_ground_state": ["The learned potential PET-MAD, first guess at the structure, which DFT may not use (16 atoms): 15 s on 4 vCPUs (AMD EPYC).", "r²SCAN single point, 2 runs (16 atoms): 22 s (32 k-points, spin-polarised) and 22 s (120 k-points, light settings) on 4 vCPUs (Intel Xeon).", "r²SCAN single point, 11 runs (spin-polarised): from 9 s (16 atoms, 144 k-points, light settings) to 2.2 min (32 atoms, 64 k-points, light settings) on 16 vCPUs, summing to 11 min.", "r²SCAN relaxation, 3 runs (spin-polarised): from 24 s (16 atoms, 108 k-points, 5 steps) to 3.6 min (32 atoms, 72 k-points, 4 steps) on 16 vCPUs, summing to 5.8 min.", "r²SCAN single point with band energies (32 atoms, 288 k-points, bands at 73 k-points, spin-polarised): 4.0 min on 16 vCPUs (Intel Xeon).", "Together these used 5.6 vCPU-hours."]}}